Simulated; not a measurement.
{"formula": "MnPd12In3", "space_group": "P4/mmm", "property": "relaxed structure and formation energy", "method": {"name": "r²SCAN", "program": "dft", "known_error": "On magnetic metals in our tests, it missed measured formation enthalpies by 0.08 eV per atom and volumes by 2% on average. Its competing phases and elements may have used any of our builds. Put on one zero, their energies agreed within 0.13 meV per atom in nine of ten, but about one magnetic run in fifty ended in another state."}, "notes": ["A learned potential took the relaxation's first steps, and DFT finished it. No distortion of lower symmetry was looked for, except any that an order of spins or orbitals brings, so the crystal may be unstable against one.", "The hull is built from a list of measured and predicted phases of these elements, in the same method. Most of those were relaxed by a learned potential and then loosely by DFT, which in a few left the potential's cell as it was.", "In our tests the cohesive energies of 22 transition metals missed by 0.4 eV per atom on average, and a compound carries its elements' errors in proportion.", "The states at the Fermi level are averaged over about 0.1 eV.", "A label such as Pd1 counts that element's sites, in the structure's order.", "The formation energy is relative to antiferromagnetic δ-Mn (lower in r²SCAN than its usual form), fcc Pd (ferromagnetic in r²SCAN, unlike the real metal; the moments lower that metal by about 10 meV per Pd atom) and tetragonal In.", "Our list of phases has no other structure of this formula, so none was compared.", "r²SCAN can give a metal moments that are too large, or that the real one lacks, and can choose the wrong order."], "caution": "Some of these results are doubtful; see the notes after them.", "structure": {"cell": {"a": 3.989, "c": 15.773}, "sites": [["Mn", "1a", 0, 0, 0], ["Pd", "1c", 0.5, 0.5, 0], ["Pd", "1d", 0.5, 0.5, 0.5], ["Pd", "2h", 0.5, 0.5, 0.2451], ["Pd", "4i", 0, 0.5, 0.1194], ["Pd", "4i", 0, 0.5, 0.3727], ["In", "1b", 0, 0, 0.5], ["In", "2g", 0, 0, 0.2469]], "relaxed_in": "r²SCAN", "before_relaxation": {"source": "a calculated one from the Alexandria database", "space_group": "P4/mmm", "cell": {"a": 4.013, "c": 15.976}, "sites": [["Mn", "1a", 0, 0, 0], ["Pd", "1c", 0.5, 0.5, 0], ["Pd", "1d", 0.5, 0.5, 0.5], ["Pd", "2h", 0.5, 0.5, 0.2447], ["Pd", "4i", 0, 0.5, 0.1185], ["Pd", "4i", 0, 0.5, 0.3725], ["In", "1b", 0, 0, 0.5], ["In", "2g", 0, 0, 0.2466]]}}, "values": {"formation_energy_eV_per_atom": -0.444, "energy_above_hull_meV_per_atom": 24, "cohesive_energy_eV_per_atom": 4.17, "band_gap_eV": 0.0, "states_at_fermi_level_per_eV_per_atom": 0.67, "unenhanced_sommerfeld_coefficient_mJ_per_K2_per_mol_of_atoms": 1.58, "density_g_per_cm3": 11.09, "volume_Å3_per_atom": 15.69, "magnetic_order": "antiferromagnetic", "kind_of_order_is_decided_in_this_method": false, "net_moment_μB_per_formula_unit": 0.0, "dimensions_of_bonding": 3, "is_polar": false, "nearest_neighbours_Å": {"Mn–Pd": 2.74, "Pd–Pd": 2.74, "Pd–In": 2.81}, "neighbours": {"Mn": "12 Pd (8 at 2.74 and 4 at 2.82 Å) [cuboctahedron]", "Pd1": "8 Pd at 2.74 Å and 4 Mn at 2.82 Å [cuboctahedron]", "Pd2, Pd3 and Pd5": "4 In at 2.81 to 2.83 Å and 8 Pd at 2.81 to 2.83 Å [cuboctahedron]", "Pd4": "2 Mn at 2.74 Å, 8 Pd (2 at 2.74, 2 at 2.81 and 4 at 2.82 Å) and 2 In at 2.83 Å [cuboctahedron]", "In1 and In2": "12 Pd at 2.81 to 2.83 Å [cuboctahedron]"}, "shortest_distances_of_other_pairs_Å": {"Mn–In": 3.89, "Mn–Mn": 3.99, "In–In": 3.99}, "lowest_mixture_of_other_formulas": [{"formula": "Pd3In", "space_group": "I4/mmm", "share_of_atoms": 0.75, "formation_energy_eV_per_atom": -0.503, "structure_is_from": "the Materials Project"}, {"formula": "MnPd3", "space_group": "I4/mmm", "share_of_atoms": 0.25, "formation_energy_eV_per_atom": -0.364, "structure_is_from": "the Materials Project"}], "energy_above_that_mixture_meV_per_atom": 24}, "notes_on_the_results": {"notes": ["The relaxed crystal is itself among the listed phases, one from Alexandria.", "The magnetic order is undecided, since the lowest states are too close to rank with confidence."]}, "run_times": {"relaxation_and_ground_state": ["The learned potential PET-OMat, first guess at the structure, which DFT may not use (16 atoms): 9 s on 4 vCPUs (Intel Xeon).", "r²SCAN single point (16 atoms, 32 k-points, spin-polarised): 19 s on 4 vCPUs (AMD EPYC).", "r²SCAN single point, 13 runs (spin-polarised): from 11 s (16 atoms, 200 k-points, light settings) to 87 s (64 atoms, 64 k-points, light settings) on 16 vCPUs (AMD EPYC), summing to 7.0 min.", "r²SCAN relaxation (16 atoms, 196 k-points, spin-polarised, 5 steps): 21 s on 16 vCPUs (AMD EPYC).", "r²SCAN single point with band energies (32 atoms, 576 k-points, bands at 77 k-points, spin-polarised): 1.9 min on 16 vCPUs (AMD EPYC).", "Together these used 2.5 vCPU-hours."]}}